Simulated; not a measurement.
{"formula": "ZrSnS3", "space_group": "Pnma", "property": "the optical frequencies, with the atoms that move in each", "method": {"name": "lattice dynamics at Γ, starting from the crystal as relaxed in BLYP", "program": "our DFT code", "run_in": "BLYP", "as_run": ["Our DFT code calculated the vibrations at Γ by perturbation theory in BLYP, for the relaxed crystal."], "in_general": "The harmonic frequencies at the zone centre of the primitive cell are calculated in the ground state's own method and magnetic order, for a metal or an insulator. They leave out the longitudinal shift, anharmonicity and the rest of the zone, so they can't show that a crystal is stable. Against 15 or more crystals' measurements, r²SCAN's and HSE06's highest frequency was typically 2 or 3% off, more if soft. Our DFT code gives the force constants, or VASP the forces on displaced atoms, from which our own scripts take them. The scripts impose the crystal's symmetry and the acoustic sum rule, and find the modes."}, "notes": ["Our DFT code calculated the vibrations at Γ by perturbation theory in BLYP, for the relaxed crystal."], "caution": "Some of these results are doubtful; see the notes after them.", "values": {"lowest_optical_vibration_at_Γ_in_cm⁻¹": 11, "highest_vibration_at_Γ_without_the_longitudinal_shift_in_cm⁻¹": 304}, "structure": {"cell": {"a": 11.009, "b": 3.823, "c": 15.795}, "sites": [["Zr", "4c", 0.1258, 0.25, 0.059], ["Sn", "4c", 0.147, 0.25, 0.6879], ["S", "4c", 0.0323, 0.25, 0.907], ["S", "4c", 0.2217, 0.25, 0.5249], ["S", "4c", 0.1935, 0.25, 0.2177]], "relaxed_in": "BLYP", "starting_structure": "a measured one from the Crystallography Open Database"}, "notes_on_the_results": {"notes": ["Optical vibrations at Γ in cm⁻¹, each with the element that has the largest share of its kinetic energy: 11 (38% Sn), 12 (71% Sn), 13 (37% Sn), 18 (50% Sn), 18 (71% Sn), 35 (36% Sn), 38 (46% Sn), 41 (54% Sn), 42 (53% Sn), 56 (68% Zr), 58 (67% Zr), 60 (54% Zr), 61 (55% Zr), 62 (67% Zr), 62 (65% Zr), 66 (74% Sn), 73 (75% Sn), 115 (45% Sn), 117 (47% Sn), 125 (76% S), 126 (76% S), 142 (52% Zr), 142 (46% Zr), 157 (94% S), 158 (94% S), 201 (81% S), 208 (85% S), 210 (88% S), 211 (88% S), 212 (89% S), 212 (88% S), 213 (91% S), 213 (88% S), 214 (100% S), 214 (99% S), 225 (99% S), 225 (99% S), 231 (79% S), 232 (69% S), 232 (79% S), 236 (93% S), 245 (95% S), 251 (84% S), 259 (84% S), 262 (83% S), 270 (78% S), 275 (79% S), 279 (72% S), 280 (81% S), 283 (83% S), 288 (91% S), 293 (62% S), 296 (86% S), 297 (81% S), 301 (74% S), 301 (94% S), 304 (77% S). In a polar crystal these are the transverse frequencies.", "The lowest frequency is too near zero to tell whether the crystal would distort, since for such a vibration a real one under 20 cm⁻¹ can't be told from an imaginary one.", "Each element's frequency in cm⁻¹, if one of its atoms moved in every primitive cell, all in step, with the other atoms held, as a root mean square over sites and directions: Zr 151, Sn 109 and S 223. That leaves out the forces between an atom and its own copies, the nearest 3.8 Å away, so an atom that moved alone could be far faster. The root mean square of all the frequencies at Γ, with the three acoustic ones as zero, is 192 cm⁻¹."], "on_the_method": {"caveats": ["The lowest frequency is too near zero to tell whether the crystal would distort, since for such a vibration a real one under 20 cm⁻¹ can't be told from an imaginary one.", "Its layers, chains or molecules are all but unbound in this functional, so its volume probably depends on where the relaxation stopped."]}}, "run_times": {"this_calculation": ["Our DFT code, BLYP DFPT Γ-point phonons with their ground state, 2 runs (20 atoms): 47 s (32 k-points) and 3.2 min (168 k-points) on 16 vCPUs (AMD EPYC)."]}}